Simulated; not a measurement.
{"formula": "BaCu6Ge2S8", "space_group": "Pbcm", "property": "band gap", "method": {"name": "HSE06, without phonons or spin–orbit coupling, but for the values that name the coupling", "program": "dft", "known_error": "In our tests on 80 compounds of Cu or Ag, HSE06 missed the measured gap by 0.35 eV on average, and was usually too narrow."}, "values": {"band_gap_eV": 2.09, "gap_type": "direct", "valence_top_at": "Γ", "conduction_bottom_at": "Γ", "least_direct_gap_eV": 2.09, "band_gap_with_spin_orbit_eV": 2.07}, "structure": {"cell": {"a": 6.109, "b": 11.979, "c": 17.485}, "sites": [["Ba", "4d", 0.0693, 0.2281, 0.25], ["Cu", "8e", 0.0517, 0.0042, 0.6285], ["Cu", "8e", 0.4424, 0.5926, 0.5469], ["Cu", "8e", 0.4924, 0.2059, 0.1247], ["Ge", "4c", 0.0082, 0.25, 0], ["Ge", "4d", 0.4566, 0.9573, 0.25], ["S", "4d", 0.1903, 0.4962, 0.25], ["S", "4d", 0.4219, 0.7716, 0.25], ["S", "8e", 0.2251, 0.63, 0.0556], ["S", "8e", 0.2285, 0.1656, 0.584], ["S", "8e", 0.3128, 0.0269, 0.1404]], "relaxed_in": "r²SCAN", "starting_structure": "a calculated one from the Materials Project"}, "ground_state": {"method": "r²SCAN", "program": "dft", "energy_above_hull_meV_per_atom": 24, "band_gap_eV": 1.19, "magnetic_order": "none"}, "notes_on_the_results": {"notes": ["The gap with spin–orbit coupling is HSE06's, less the 0.02 eV that the coupling takes from the gap in r²SCAN on this structure."]}, "run_times": {"this_property": ["HSE06 single point with band energies (68 atoms, 4 k-points, bands at 3 k-points): 75 s on 32 vCPUs (AMD EPYC).", "r²SCAN+SOC single point with band energies (68 atoms, 8 k-points, with a search for the band edges over many further k-points): 2.3 min on 16 vCPUs (AMD EPYC).", "Together these used 77 vCPU-minutes.", "Of these, the runs added for a study of the band edges with spin–orbit coupling (methods run: r²SCAN+SOC) used 37 vCPU-minutes.", "A calculation may also rest on runs that weren't added for it."]}}